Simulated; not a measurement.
{"film": "TiSi2", "face": "C49-TiSi₂(021)", "precursor": "TiCl4", "co_reactants": ["SiH2I2"], "about": "A calculated cycle of thermal atomic layer deposition (ALD), in growth on one face of the film itself, so it says nothing of nucleation on another material. Its values are calculated, and use a measurement only where they say so. The precursor and the process may never have been tried, and volatility wasn't calculated. * marks an adsorbed species, (g) a gas and (s) a solid. Formulas show which atoms are joined, and no multiple bonds.", "caveat": "In rev-vdW-DF2's tests of this slab with Cl, CO and an adatom, a finer k-mesh than the energies' moved an energy of adsorption by up to 0.010 eV (0.7%), a wider cell (where the site was the same) by 0.01 eV (0.8%), and more held layers by 0.04 eV (3.3%), where the percentages are of those energies' mean size. By rev-vdW-DF2's static energies this ending would take up more Si even at the film's Si-poor limit, so a lone fragment here binds to a face that would probably be partly covered. The solid TiSi2 of a cycle's reactions is the usual form, against which this one's static energy is -0.015 eV an atom in rev-vdW-DF2. The film is taken to be this form of the crystal, though it may grow in another, or be amorphous.", "series": ["Thermal ALD on C49-TiSi₂(021) with SiH2I2, in which the metal's precursor changes", "Thermal ALD on C49-TiSi₂(021) from TiCl4, in which the co-reactant changes", "Thermal ALD from TiCl4 and SiH2I2, in which the film or its face changes"], "conditions": "TiCl4 at 10 Pa for 2 s, then SiH2I2 at 100 Pa for 10 s, each followed by 5 s in vacuum.", "method": {"slab": "The slab was cut from the crystal at rev-vdW-DF2's lattice (a = 3.537, b = 13.585, c = 3.572 Å), and is 8.6 Å thick, with its lowest 56% of atoms held and Si outermost. In rev-vdW-DF2 it had the lowest surface energy, by only 0.1%, of 34 endings of 9 low-index faces that aren't polar, each in its smallest cell, at chemical potentials midway between those of the film's equilibria with its two neighbouring solids.", "dft": "Plane-wave PAW DFT in our DFT code. Each adsorbed fragment and each step was calculated alone on a slab about 11 to 14 Å wide. Learned potentials proposed poses and paths, and rev-vdW-DF2 gave the structures and the adsorbates' harmonic vibrations. r²SCAN+rVV10, optB88-vdW and RPBE are single points on those. optB88-vdW is close kin to rev-vdW-DF2, so their agreement shows little. RPBE has no dispersion, and can leave a molecule unbound on those structures, which acts as a false barrier to its landing, so its kinetics means little for bulky precursors.", "network": "The steps were listed by rule: the loss of each ligand, the scissions of small fragments, chosen transfers of H and of ligands, and the ways to volatile products. A step outside that list may be faster. A metal complex or silane that any of our cycles doses is taken only in the pose in which it lands, even where a step makes it on the face. Some have a form that is lower by 0.2 to about 2 eV, so such a step can be far too slow.", "rates": "Harmonic transition-state theory, on the adsorbates' own modes less a saddle's lowest, with those under 50 cm⁻¹ raised to that, and ideal gases with their full entropy. There's no tunnelling, and equivalent paths count once. Diffusion and a molecule's landing in its adsorbed state are assumed to have no barrier. An atom joins or leaves a solid, with no barrier, as a bare adatom. On a flat face a lone one usually lies well above the solid, so the last ligand may leave more easily at a real step or island. A metal atom can also do so with one of the face's O, as at a kink, and in a further run with one halogen. Either can give etching, which may or may not be real. Where DFT's layers of a compound film's own elements, or of Al or Zn, gather into islands, atoms also pass straight between those and the solids, which can speed etching as well as growth, though a step's values are a lone adatom's. Other atoms first have to leave theirs.", "simulation": "Our own mean-field rate equations, with 15 sites a nm² and nothing fitted to measurements, ran from the clean face for up to 100 cycles. Residues can go on building up for thousands, so even a growth that isn't marked as still changing may later fall, or stop. By-products never return, one with a metal, Si or B but no C or H leaves no faster than its vapour pressure in that functional allows (where it isn't also a reactant, and the calculated solids and 100 Pa of O2 can make it up; RPBE's is often many powers of ten above the others', and can give false etching), and the face keeps its structure. In a cycle, residues stay on top and block the face, and a solid that their chemical potentials favour is only noted. The precursor was also run by itself, on the steps that all its cycles on this face share, and once more with its metal's carbides, nitrides, oxides and phosphides free to grow and one atomic layer of the film within reach. Any carbon of its own can also become graphite, with no barrier, in a third such run, and in no other. In those three its own O, and its N except on a nitride, are crowded as its other fragments are. No other solid has a surface of its own, so the model can miss the growth of an oxide that ends a real window. The cycles ended sooner only where they repeated exactly, or were very slow to integrate. Any others are marked as still changing if their deposit varied by over 5% plus 0.005 atoms a nm² in the last 30, unless they swing. A swing's mean can depend on the time steps. The metal and each calculated compound of the film's two elements can grow, with no barrier to nucleation or to mixing, though a bare metal atom reaches a compound only through its pure solid, and one atomic layer of the earlier film can react in each cycle, or in the whole of a reactant's run by itself. Many windows rest on that depth. Si or B that nothing takes up stays adsorbed, so its dose limits itself by assumption. Bare foreign adatoms that are under 1e-20 a site name no solid, unless the face also holds islands of them, or bare carbon chains. A gas whose solids weren't calculated is assumed to have another halide's vapour pressure: TiI3 takes TiBr3's and TiI4 takes TiBr4's. In rev-vdW-DF2 at 300 °C, 37 pairs of one metal's like chlorides, bromides and iodides, of which at least one was under 100 Pa, differed by a mean 0.8 powers of ten (6% of the free energy of vaporisation), and Mo's and Rh's fluorides by up to 4.", "crowding": "A fragment's binding weakens as in DFT's layers of it, or of one with the same two or more atoms other than H, and steeply beyond the densest, which a small cell can make too sharp for a large ligand. Any other, and NH3, is raised by the layer's spreading pressure times its van der Waals footprint, and if it's volatile by at most its binding. Any attraction in DFT's layers is left out, unless single atoms gather into islands. A gas with a calculated vapour pressure counts as volatile above 1e-4 Pa, a sharp switch that can itself start or stop the growth. Only this cycle's own layers lend their curves, so another cycle on this face may crowd the same fragment differently. A molecule that may lie on top of the layer takes almost no room, so one that evaporates slowly can pile up past a layer. A metal complex's saddle is raised as its reactants are, and any other by the mean of its two sides. There are no hydrogen bonds between unlike species, so NH3 and H2O are hindered too much. In 5678 of our rev-vdW-DF2 calculations of a fragment or a saddle in a layer of another, made after this rule was chosen, the mean rise was 0.52 eV, and 0.80 eV by this rule, whose mean error was 0.50 eV (77% of the rises' mean size). 40% of those layers were of O, CO, Cl or F, and 75% on pure metals. A full layer can jam, since a step's products need their whole size in it, which can give a false lack of growth. Growth can be very sensitive to those sizes: making one residue 7% smaller cut one cycle's a hundredfold, and giving fragments that differ only in H their own sizes, in place of one, moved some onsets by over 200 K, in several functionals alike. The model also assumes that H crowds only H, that bare metal atoms crowd only each other, that a co-reactant's own O, N, halogen, Si, B, Al or Zn species crowd only each other (but for O beside a halide or oxide precursor), and that all the rest crowd each other. In DFT's layers those groups do crowd each other. The assumption stands in for a real layer's defects and for reactions on top of it, so the groups' amounts can add up to more than a real face holds. One further run has a single group."}, "checks_against_measurements": ["This model missed our pass mark against published processes (70% of each outcome right, and temperatures within 50 K, better than guessing their median and 75% in order). So did an earlier version, whose cases guided its changes. It ran at its own doses, on flat faces, and is fitted to no case, but wasn't built blind to any. Growth counted, self-limited or not, at any temperature that the paper tried, unless one foreign solid stayed favoured. The figures are rev-vdW-DF2's. Its new cases are too few for a pass. Of 6 processes that grew the metal, it grew it in 3, but all of those are just old cases with one more dose. In 6 that grew an oxide or a nitride, it grew no metal, but nothing else either. For 7 precursors, its temperatures of decomposition were a mean 219 K from the published ones (42% of the absolute temperature; +162 K with its sign), or 120 K (23%; +40 K) if their carbon can become graphite, against 85 K for guessing their median. Many of the published ones are only upper bounds, and one is disputed. On the old cases, which are no test of the changes, it grew the metal in 19 of the 24 that did (RPBE in 4, and rev-vdW-DF2 in 2 if every adsorbate crowds every other), and wrongly in 3 of the 11 that didn't. It was off by 78 K (16%; +58 K) in 18 lowest reported temperatures of growth, against 47 K for guessing, and by 267 K (50%; +255 K) in 8 of decomposition, or 126 K (24%; +37 K) with graphite, against 86 K. Temperatures outside 50 to 650 °C count as those ends, and without graphite 9 of the 15 precursors didn't decompose below 650 °C. Most of the processes that grew the metal burn the ligands of Ru, Rh or Ir, and none confirms the model's growth from a chloride, or of a silicide or an aluminide.", "The model also missed our pass mark on published processes for Co, Cu, Ni, Pt, W and four nitrides, with no silicide or aluminide among them. They were listed beforehand, but the model was then changed after runs on closely related cycles, and a few weren't calculated. In rev-vdW-DF2 it grew the metal in 13 of 15 that did (7 if every adsorbate crowds every other, and 4 in RPBE), though two of those were only a Cu precursor's own decomposition. The count stayed at 13 until more of nitrogen's steps were added, which made it 14, but that came after these results had been seen, so the gain is no test. It grew the metal in just 2 of 12 more that had been set aside as poorer tests. It grew a conducting nitride in 2 of 10 that did, and only from 450 °C. Of 28 that gave an oxide, another nitride or nothing, it wrongly grew the conductor in 11 (4 with that crowding), and nothing in 14. With O₂ or O₃ as the only co-reactant, all 12 processes of Co, Cu, Ni and W really gave oxides, but it gave the metal in 7. It was off by a mean 122 K (23% of the absolute temperature; +89 K with its sign) in 11 lowest reported temperatures of growth, most of all on the nitrides, against 79 K for guessing their median. In 11 temperatures of decomposition, many only bounds and none on Cu or Ni, it was off by 264 K (51%; +264 K), or 135 K (26%; +84 K) with graphite, against 66 K. Those figures count as 650 °C the 2 that didn't grow below that, and the 7 that didn't decompose (1 with graphite).", "Against the tabulated enthalpies of 26 whole reactions of 12 precursors (halides, carbonyls and RuO₄), for each molecule of precursor, the mean absolute error was 1.57 eV (47% of the mean size) in rev-vdW-DF2, 1.59 (47%) in r²SCAN+rVV10, 1.94 (57%) in optB88-vdW and 1.76 (52%) in RPBE. Every one was too far uphill in every method, so the methods' spread doesn't show this error. VASP repeated three of them in all but RPBE, and was a further 0.05 to 0.36 eV uphill (2% to 13% of the error). In rev-vdW-DF2, 93 differences between them of over 0.3 eV (5.1 on average) were 15% off, and 95% had the right sign. So rev-vdW-DF2 missed our pass mark (0.5 eV and 15%). For 3 that burn two precursors' ligands, the mean absolute error was 5.53 eV (8.9% of the mean size) in rev-vdW-DF2, 4.46 (7.1%) in r²SCAN+rVV10, 5.67 (9.1%) in optB88-vdW and 4.88 (7.8%) in RPBE. So rev-vdW-DF2 missed our pass mark (the same).", "Against 15 barriers of small molecules on Ru, Rh, Ir and NiAl, derived from measurements (three are those of functionals that match molecular beams, one of them RPBE), the mean absolute error was 0.41 eV (46% of the mean size) in rev-vdW-DF2, 0.50 (55%) in r²SCAN+rVV10, 0.35 (39%) in optB88-vdW and 0.16 (18%) in RPBE. On average rev-vdW-DF2 put the 7 from the gas 0.56 eV (77%) too low, the 5 splittings on the surface 0.29 eV (31%) too low and the 3 recombinations 0.28 eV (22%) too high. In rev-vdW-DF2, 29 differences between them of over 0.2 eV (0.87 on average) were 58% off, and 86% had the right sign. So rev-vdW-DF2 missed our pass mark (0.2 eV and 25%, with differences under 50% off and 85% right in sign). RPBE met it. Trends between faces are barely tested. No measured case had a halogen, a precursor or a large ligand, or was on Mo or a silicide.", "Against 9 binding energies of H, O and small molecules on Ru, Rh and Ir, derived from measurements, the mean absolute error was 0.33 eV (29% of the mean size) in rev-vdW-DF2, 0.49 (43%) in r²SCAN+rVV10, 0.33 (29%) in optB88-vdW and 0.29 (25%) in RPBE. In rev-vdW-DF2, all of them were too strong. RPBE's error is mostly that of NH₃ and two alkanes, which it binds too weakly or not at all. In rev-vdW-DF2, 7 differences between them of over 0.2 eV (0.61 on average) were 25% off, and 100% had the right sign. So rev-vdW-DF2 missed our pass mark (0.2 eV and 25%, with differences under 50% off and 85% right in sign). Trends between faces are barely tested. No measured case had a halogen, a precursor or a large ligand, or was on Mo or a compound."], "this_network": {"fragments": 48, "steps": {"with a saddle": 59, "with no saddle on their lowest proposed path": 3, "with an estimated top": 4, "dropped, since a fragment of theirs falls apart by itself": 2}, "layers": 8}, "how_steps_are_given": "Each functional's list is the reaction energy and the barrier (electronic, in eV), and log10 of the rate constant per second at 200, 300 and 400 °C. All are for the bare face, and count from reactants that lie apart, so crowding changes them. A rate is the constant times each reactant's coverage, and a landing's is for one site at its dose's pressure. The bonds and the prefactor are rev-vdW-DF2's, and the prefactor goes with the electronic barrier at 300 °C. The lists of fastest steps rank only scissions, chosen transfers and desorption, and not additions or most other reverse steps, which may be faster.", "cycle": {"simulation": "rev-vdW-DF2's at 400 °C", "outcome": "no growth of TiSi2", "route": "A closed route for one unit of film, which doesn't run at any useful rate. It's pieced together from the commonest steps in any of that simulation's cycles, with a preference for taking up a co-reactant and for ordinary by-products.", "net": {"reaction": "TiCl4(g) + 4 SiH2I2(g) → TiSi2(s) + 2 SiI2(g) + 4 HCl(g) + 4 HI(g)", "electronic energy, and free energy at 200, 300 and 400 °C with each gas at 1 bar, in eV": {"rev-vdW-DF2": [7.88, 4.53, 3.9, 3.26], "r²SCAN+rVV10": [8.99, 5.64, 5.01, 4.37], "optB88-vdW": [8.59, 5.24, 4.6, 3.96], "RPBE": [7.95, 4.6, 3.96, 3.32]}, "agreement": "The functionals agree on the sign at 300 °C, where they differ by up to 1.11 eV, or 25% of its mean size.", "by_other_methods": {"about": "Enthalpy at 298 K, partly from measurement. The gases and the solid's free atoms are in each method, in Gaussians, with rev-vdW-DF2's vibrations. The atoms condense by their elements' measured enthalpies of sublimation (CRC Handbook, 2000), and a compound forms from its elements in rev-vdW-DF2. It has no spin–orbit coupling, whose lowering of a heavy atom would put deposition further downhill. No rate or simulation uses it. Against the tabulated enthalpies of 12 reductions of gaseous halides and oxides by H₂, the mean absolute error was 0.46 eV (20% of the mean size) in ωB97M-V, 0.55 (23%) in ωB97M(2) and 0.35 (15%) in CCSD(T). So ωB97M-V missed our pass mark (0.5 eV and 15%). On the 26 reactions by which the slabs' methods were checked, the mean absolute error was 0.72 eV (21% of the mean size) in ωB97M-V, 0.85 (25%) in ωB97M(2) and 0.32 (9.4%) in CCSD(T). On the 3 that burn ligands, the mean absolute error was 1.68 eV (2.7% of the mean size) in ωB97M-V, 1.68 (2.7%) in ωB97M(2) and 0.32 (2.1%) in CCSD(T) (on the 1 that gave a value). No scored case had Rh or Ir.", "enthalpy_at_25_°C_eV": {"CCSD(T)": 7.41, "ωB97M-V": 7.05, "ωB97M(2)": 7.56}}}, "doses": [{"dose": "TiCl4", "sum": "TiCl4(g) + 2 Si* → TiSi2(s) + 4 Cl*", "steps": [{"step": "TiCl4(g) → TiCl4*", "rev-vdW-DF2": [-0.44, 0.0, 3.8, 3.7, 3.7], "r²SCAN+rVV10": [-0.45, 0.0, 3.8, 3.7, 3.7], "optB88-vdW": [-0.56, 0.0, 3.8, 3.7, 3.7], "RPBE": [0.24, 0.24, -2.0, -1.3, -0.8]}, {"step": "TiCl4* → TiCl3* + Cl*", "rev-vdW-DF2": [-1.39, 0.0, 12.5, 12.4, 12.3], "r²SCAN+rVV10": [-1.55, 0.0, 12.9, 12.7, 12.6], "optB88-vdW": [-1.29, 0.02, 11.7, 11.8, 11.8], "RPBE": [-0.34, 0.54, 6.2, 7.2, 7.9], "bonds_at_the_saddle": "Ti–Cl 2.37 Å", "log10_prefactor": 12.4}, {"step": "TiCl3* → TiCl2* + Cl*", "rev-vdW-DF2": [-0.18, 0.45, 8.2, 9.0, 9.6], "r²SCAN+rVV10": [-0.18, 0.53, 7.3, 8.3, 9.0], "optB88-vdW": [-0.02, 0.43, 8.4, 9.2, 9.7], "RPBE": [-0.4, 0.09, 12.0, 12.2, 12.3], "bonds_at_the_saddle": "Ti–Cl 3.35 Å", "log10_prefactor": 13.0}, {"step": "TiCl2* → TiCl* + Cl*", "rev-vdW-DF2": [-0.32, 0.29, 9.6, 10.2, 10.5], "r²SCAN+rVV10": [-0.4, 0.14, 11.2, 11.5, 11.7], "optB88-vdW": [-0.3, 0.27, 9.9, 10.4, 10.7], "RPBE": [-0.35, 0.02, 12.5, 12.6, 12.6], "bonds_at_the_saddle": "Ti–Cl 3.16 Å", "log10_prefactor": 12.7}, {"step": "TiCl* → Ti* + Cl*", "rev-vdW-DF2": [0.67, 1.21, -0.9, 1.4, 2.9], "r²SCAN+rVV10": [0.66, 1.35, -2.4, 0.1, 1.9], "optB88-vdW": [0.74, 1.2, -0.8, 1.4, 3.0], "RPBE": [0.89, 1.53, -4.3, -1.5, 0.5], "bonds_at_the_saddle": "Ti–Cl 2.95 Å", "log10_prefactor": 12.0}, {"step": "Ti* → Ti(s)", "reaction_energy_eV": {"rev-vdW-DF2": 0.47, "r²SCAN+rVV10": 0.6, "optB88-vdW": 0.43, "RPBE": 0.49}}, {"step": "1/2 Ti(s) + Si* → 1/2 TiSi2(s)", "times": "2", "reaction_energy_eV": {"rev-vdW-DF2": -0.81, "r²SCAN+rVV10": -0.82, "optB88-vdW": -0.71, "RPBE": -0.78}}]}, {"dose": "SiH2I2", "sum": "4 SiH2I2(g) + 4 Cl* → 2 SiI2(g) + 4 HCl(g) + 4 HI(g) + 2 Si*", "steps": [{"step": "SiH2I2(g) → SiH2I2*", "times": "4", "rev-vdW-DF2": [-0.49, 0.0, 4.7, 4.6, 4.4], "r²SCAN+rVV10": [-0.49, 0.0, 4.7, 4.6, 4.4], "optB88-vdW": [-0.59, 0.0, 4.7, 4.6, 4.6], "RPBE": [0.23, 0.23, -2.1, -1.5, -1.0]}, {"step": "SiH2I2* → SiHI2* + H*", "times": "4", "note": "In DFT further bonds parted beyond its top.", "rev-vdW-DF2": [-1.32, 0.16, 10.9, 11.2, 11.3], "r²SCAN+rVV10": [-1.37, 0.19, 10.5, 10.8, 11.0], "optB88-vdW": [-1.08, 0.25, 9.9, 10.3, 10.6], "RPBE": [-0.43, 0.4, 8.4, 9.0, 9.5], "bonds_at_the_saddle": "Si–H 1.57 Å", "log10_prefactor": 12.5}, {"step": "SiHI2* → SiHI* + I*", "times": "4", "rev-vdW-DF2": [-0.5, 0.09, 11.4, 11.6, 11.7], "r²SCAN+rVV10": [-0.71, 0.06, 11.8, 11.9, 11.9], "optB88-vdW": [-0.54, 0.02, 12.2, 12.2, 12.3], "RPBE": [-0.98, 0.02, 12.2, 12.2, 12.2], "bonds_at_the_saddle": "Si–I 3.54 Å", "log10_prefactor": 12.4}, {"step": "SiHI* → SiI* + H*", "times": "4", "rev-vdW-DF2": [-0.48, 0.24, 11.2, 11.5, 11.8], "r²SCAN+rVV10": [-0.5, 0.36, 9.9, 10.5, 10.9], "optB88-vdW": [-0.37, 0.36, 9.9, 10.5, 10.9], "RPBE": [-0.46, 0.29, 10.7, 11.2, 11.5], "bonds_at_the_saddle": "Si–H 2.15 Å", "log10_prefactor": 13.7}, {"step": "SiI* → Si* + I*", "times": "2", "rev-vdW-DF2": [-0.3, 0.41, 8.1, 8.8, 9.4], "r²SCAN+rVV10": [-0.35, 0.48, 7.4, 8.2, 8.9], "optB88-vdW": [-0.33, 0.43, 7.8, 8.6, 9.2], "RPBE": [-0.04, 0.48, 7.3, 8.2, 8.8], "bonds_at_the_saddle": "Si–I 3.19 Å", "log10_prefactor": 12.4}, {"step": "SiI* + I* → SiI2*", "times": "2", "rev-vdW-DF2": [0.86, 0.86, 3.2, 4.8, 6.0], "r²SCAN+rVV10": [1.04, 1.04, 1.3, 3.2, 4.6], "optB88-vdW": [0.79, 0.79, 4.0, 5.5, 6.5], "RPBE": [0.97, 0.98, 2.0, 3.8, 5.1], "bonds_at_the_saddle": "Si–I 3.16 Å", "log10_prefactor": 12.4}, {"step": "SiI2* → SiI2(g)", "times": "2", "rev-vdW-DF2": [2.36, 2.36, -7.1, -2.9, 0.0], "r²SCAN+rVV10": [2.58, 2.58, -9.4, -4.8, -1.6], "optB88-vdW": [2.27, 2.27, -6.1, -2.1, 0.7], "RPBE": [1.3, 1.3, 4.2, 6.5, 8.0], "log10_prefactor": 17.9}, {"step": "Cl* + H* → HCl*", "times": "4", "rev-vdW-DF2": [1.66, 1.71, -4.5, -1.3, 0.9], "r²SCAN+rVV10": [1.87, 1.92, -6.7, -3.1, -0.7], "optB88-vdW": [1.63, 1.7, -4.3, -1.2, 1.0], "RPBE": [1.31, 1.49, -2.0, 0.7, 2.6], "bonds_at_the_saddle": "Cl–H 1.43 Å", "log10_prefactor": 13.7}, {"step": "HCl* → HCl(g)", "times": "4", "rev-vdW-DF2": [0.25, 0.25, 11.9, 12.2, 12.4], "r²SCAN+rVV10": [0.24, 0.24, 11.9, 12.2, 12.4], "optB88-vdW": [0.28, 0.28, 11.5, 11.9, 12.2], "RPBE": [0.01, 0.01, 13.0, 13.1, 13.1], "log10_prefactor": 14.4}, {"step": "H* + I* → HI*", "times": "4", "rev-vdW-DF2": [1.84, 1.86, -5.7, -2.2, 0.2], "r²SCAN+rVV10": [2.05, 2.08, -8.0, -4.1, -1.4], "optB88-vdW": [1.78, 1.8, -5.0, -1.7, 0.7], "RPBE": [1.52, 1.54, -2.2, 0.7, 2.7], "bonds_at_the_saddle": "I–H 1.65 Å", "log10_prefactor": 14.2}, {"step": "HI* → HI(g)", "times": "4", "rev-vdW-DF2": [0.26, 0.26, 11.8, 12.1, 12.3], "r²SCAN+rVV10": [0.26, 0.26, 11.9, 12.2, 12.4], "optB88-vdW": [0.3, 0.3, 11.3, 11.7, 12.0], "RPBE": [-0.07, 0.0, 13.0, 13.1, 13.1], "log10_prefactor": 14.4}]}]}, "competing_reactions": {"fastest_steps_of_each_reactant_and_ligand": {"TiCl4*": [{"step": "TiCl4* → TiCl3* + Cl*", "values": "as above"}, {"step": "TiCl4* → TiCl4(g)", "rev-vdW-DF2": [0.44, 0.44, 11.6, 12.2, 12.6], "r²SCAN+rVV10": [0.45, 0.45, 11.5, 12.1, 12.5], "optB88-vdW": [0.56, 0.56, 10.3, 11.2, 11.7], "RPBE": [-0.24, 0.0, 13.0, 13.1, 13.1], "log10_prefactor": 16.1}, {"step": "TiCl4* + Si* → TiCl3* + SiCl*", "note": "Its top is the highest of several saddles.", "rev-vdW-DF2": [-1.22, 0.27, 8.7, 9.2, 9.5], "r²SCAN+rVV10": [-1.34, 0.34, 8.0, 8.6, 9.0], "optB88-vdW": [-1.06, 0.39, 7.4, 8.1, 8.6], "RPBE": [-0.39, 0.72, 3.8, 5.2, 6.1], "bonds_at_the_saddle": "Ti–Cl 2.74 Å, Cl–Si 2.24 Å", "log10_prefactor": 11.6}], "SiH2I2*": [{"step": "SiH2I2* → SiH2I2(g)", "rev-vdW-DF2": [0.49, 0.49, 12.2, 12.9, 13.1], "r²SCAN+rVV10": [0.49, 0.49, 12.2, 12.9, 13.1], "optB88-vdW": [0.59, 0.59, 11.1, 12.0, 12.6], "RPBE": [-0.23, 0.0, 13.0, 13.1, 13.1], "log10_prefactor": 17.2}, {"step": "SiH2I2* → SiH2I* + I*", "note": "In DFT further bonds parted beyond its top.", "rev-vdW-DF2": [-1.62, 0.03, 12.1, 12.1, 12.1], "r²SCAN+rVV10": [-1.76, 0.05, 11.9, 11.9, 11.9], "optB88-vdW": [-1.47, 0.11, 11.2, 11.4, 11.5], "RPBE": [-1.18, 0.28, 9.5, 9.9, 10.3], "bonds_at_the_saddle": "I–Si 2.48 Å", "log10_prefactor": 12.4}, {"step": "SiH2I2* → SiHI2* + H*", "values": "as above"}]}, "the_precursor_alone": {"about": "One dose and purge of the precursor on the clean face at 400 °C, in rev-vdW-DF2's simulation.", "gases_given_off_less_taken_up_per_nm2": {"TiCl4(g)": -2.2, "TiCl3(g)": 2.0, "SiCl2(g)": 0.03}, "left_on_each_nm2": {"Si*": 3.8, "Cl*": 2.5, "TiCl*": 0.3}, "one_of_its_routes": "TiCl4(g) → TiCl3(g) + Cl*", "steps": [{"step": "TiCl4(g) → TiCl4*", "values": "as above"}, {"step": "TiCl4* → TiCl3* + Cl*", "values": "as above"}, {"step": "TiCl3* → TiCl3(g)", "rev-vdW-DF2": [2.46, 2.46, -7.1, -2.7, 0.3], "r²SCAN+rVV10": [2.42, 2.42, -6.6, -2.3, 0.6], "optB88-vdW": [2.48, 2.48, -7.3, -2.9, 0.2], "RPBE": [0.9, 0.9, 9.5, 11.0, 12.0], "log10_prefactor": 18.9}]}, "by_thermodynamics": {"about": "Each reactant's most favourable overall reaction by itself or with the film, whatever its rate, among the calculated solids and this network's gases, by rev-vdW-DF2's free energy at 300 °C.", "TiCl4": "none", "SiH2I2": {"reaction": "1/2 TiSi2(s) + SiH2I2(g) → 2 Si(s) + 1/2 TiI4(g) + H2(g)", "electronic energy, and free energy at 200, 300 and 400 °C with each gas at 1 bar, in eV": {"rev-vdW-DF2": [-0.34, -0.53, -0.57, -0.6], "r²SCAN+rVV10": [-0.32, -0.51, -0.55, -0.59], "optB88-vdW": [-0.55, -0.74, -0.78, -0.82], "RPBE": [-0.18, -0.37, -0.41, -0.44]}, "agreement": "The functionals agree on the sign at 300 °C, where they differ by up to 0.37 eV, or 64% of its mean size."}}, "decomposition_in_the_gas": {"method": "Single points in Gaussian bases in our DFT code, on PBE0-D3(BJ) structures, for the single steps that a search with the learned potential OrbMol-v2 found likeliest. Saddles have transition-state theory's rates, and bonds that break without one a ceiling, from rejoining at every collision. The rates are for 10 Pa of the vapour in 100 Pa of N2, and are forward ones alone, so less is lost where the products rejoin. Surfaces, chains and routes of several steps aren't counted, and can be far faster. Against 5 measured rates of silanes' and aluminium alkyls' eliminations at high pressure, the rates were off by a mean factor of 18.1 in ωB97M-V, 19.8 in PBE0-D3(BJ) and 86.0 in r²SCAN-D4. As free-energy barriers, in ωB97M-V, 8 differences between them of over 0.2 eV (0.68 on average) were 29% off, and 100% had the right sign. So ωB97M-V missed our pass mark (tenfold, with differences under 50% off and 85% right in sign). No transition metal's rate was checked, nor the slowing at low pressure. These rates aren't in the simulation.", "TiCl4": {"fastest_at_400_°C": "TiCl4 → TiCl3 + Cl", "log10 of a ceiling on the calculated channels' forward rate per second at 200, 300 and 400 °C": {"ωB97M-V": [-22.1, -15.8, -11.4], "PBE0-D3(BJ)": [-23.9, -17.2, -12.6], "r²SCAN-D4": [-27.6, -20.2, -15.1], "ωB97M(2)": [-24.8, -17.9, -13.2], "CCSD(T)": [-24.4, -17.6, -13.0]}}, "SiH2I2": {"fastest_at_400_°C": "SiH2I2 → SiHI + HI", "log10 of the calculated channels' forward rate per second at 200, 300 and 400 °C": {"ωB97M-V": [-13.2, -8.7, -5.7], "PBE0-D3(BJ)": [-14.2, -9.5, -6.2], "r²SCAN-D4": [-14.1, -9.3, -6.1], "ωB97M(2)": [-13.8, -9.3, -6.1], "CCSD(T)": [-13.5, -9.0, -5.8]}}}}, "simulated_growth": {"about": "Simulated every 25 °C. Growth is the metal's atoms a nm² in the last cycle, and counts from 0.15. It's unlimited, as in chemical vapour deposition, if it's over 30 or if a dose of the precursor by itself still deposits over a quarter as much after 200 to 1,900 s of it, on the shared steps, which lack any traps or routes that this cycle's add. That deposit may then still be changing, by tenfold or more. What one reactant deposits otherwise is named at about that share, and etching is a net loss of the metal. Such rates assume an endless supply of gas. Self-limited growth needn't be saturated, since the cycle may clear the residues that stop a reactant by itself. A window is where growth is self-limited, the metal's share of the deposit is within 9 at.% of the film's, the precursor doesn't go on depositing with its residues, and no foreign solid is named. One is named only if it's favoured at the end of every dose (in unlimited growth, of the precursor's), among the elements and the incomplete set of compounds, nearly all binary, that were calculated. The face also has to hold over one atom a nm² of each of its foreign elements, even if only in whole ligands, so a solid may be favoured within a window too. Of several, the one that gains most for each of its atoms is named, though another may be more stable. All four functionals put every checked deposition from a halide, a carbonyl or RuO4 too far uphill, by about half of its enthalpy's mean size, so a lack of growth, or etching, may be false even where they agree.", "rev-vdW-DF2": {"outcomes": {"50 to 400 °C": "no growth of TiSi2", "425 to 525 °C": "etching", "550 to 650 °C": "etching; a dose converts or removes nearly all of the main solid within reach, so the amounts may depend on that assumed depth"}, "°C": [100, 150, 200, 250, 300, 350, 400], "Ti in a cycle": [0, 0, 0, 0, 0, -0.011, -0.075], "Si in a cycle": [0, 0, 0, 0, 0, -0.021, -0.15], "Ti from the precursor alone": [0, 0.0095, 0, 0, -0.011, -0.022, "etches all within reach"], "at_400_°C_where_the_cycles_give_no_growth": {"left_on_each_nm2": {"Si*": 12, "Cl*": 3.4, "SiI*": 0.22, "I*": 0.13}}}, "r²SCAN+rVV10": {"outcomes": {"50 to 350 °C": "no growth of TiSi2", "375 to 475 °C": "etching", "500 to 650 °C": "etching; a dose converts or removes nearly all of the main solid within reach, so the amounts may depend on that assumed depth"}, "°C": [100, 150, 200, 250, 300, 350, 400], "Ti in a cycle": [0, 0, 0, 0, -0.017, -0.12, -0.42], "Si in a cycle": [0, 0, 0, 0, -0.034, -0.24, -0.84], "Ti from the precursor alone": [0, 0, 0.0058, -0.04, -0.024, "etches all within reach", "etches all within reach"], "at_350_°C_where_the_cycles_give_no_growth": {"left_on_each_nm2": {"Si*": 10, "Cl*": 4.3, "SiI*": 1.2, "I*": 0.14}}}, "optB88-vdW": {"outcomes": {"50 to 375 °C": "no growth of TiSi2", "400 to 475 °C": "etching", "500 to 650 °C": "etching; a dose converts or removes nearly all of the main solid within reach, so the amounts may depend on that assumed depth"}, "°C": [100, 150, 200, 250, 300, 350, 400], "Ti in a cycle": [0, 0, 0, 0, -0.0052, -0.043, -0.32], "Si in a cycle": [0, 0, -0.0055, 0, -0.011, -0.086, -0.63], "Ti from the precursor alone": [0, 0.015, 0, 0, -0.019, "etches all within reach", "etches all within reach"], "at_375_°C_where_the_cycles_give_no_growth": {"left_on_each_nm2": {"Si*": 11, "Cl*": 2.2}}}, "RPBE": {"outcomes": {"50 to 650 °C": "no growth of TiSi2"}, "°C": [100, 150, 200, 250, 300, 350, 400], "Ti in a cycle": [0, 0, 0, 0, 0, 0, 0], "Si in a cycle": [0, 0, 0, 0, 0, 0, 0], "Ti from the precursor alone": [0, 0, 0, 0, 0, 0, 0], "at_400_°C_where_the_cycles_give_no_growth": {"left_on_each_nm2": {"Si*": 3.8}, "most_limiting_step": "None was confirmed. Making TiCl3* → TiCl3(g) ten times faster both ways raises the growth a few cycles later from -8.4e-06 to 4.6e-05, the most of 13 tried that pile up no residue, but that gain fades. Over the last 20 of 200 more cycles the mean growth is -8.1e-06 with that haste, and -7.9e-06 without. No other step was followed so long."}}, "rev-vdW-DF2, if every adsorbate crowds every other": {"50 to 400 °C": "no growth of TiSi2", "425 to 525 °C": "etching", "550 to 650 °C": "etching; a dose converts or removes nearly all of the main solid within reach, so the amounts may depend on that assumed depth"}, "rev-vdW-DF2, if a metal atom can join or leave the film with one halogen, as at a kink": {"50 to 400 °C": "no growth of TiSi2", "425 to 525 °C": "etching", "550 to 650 °C": "etching; a dose converts or removes nearly all of the main solid within reach, so the amounts may depend on that assumed depth"}}, "one_simulated_cycle": {"about": "Cycle 6 of rev-vdW-DF2's simulation at 400 °C, on each nm². Only the largest amounts are given.", "doses": [{"dose": "TiCl4", "gases_given_off_less_taken_up": {"SiCl2(g)": 3.5, "TiCl4(g)": -2.3, "TiCl3(g)": 0.64, "TiI4(g)": 0.04}, "left_after_its_purge": {"Si*": 5.8, "Cl*": 3.6, "I*": 0.12, "SiI*": 0.06}, "change_in_solids": {"TiSi2(s)": 1.6}}, {"dose": "SiH2I2", "gases_given_off_less_taken_up": {"SiH2I2(g)": -3.6, "H2(g)": 3.5, "TiI4(g)": 1.7, "SiI2(g)": 0.14, "SiCl2(g)": 0.052, "HCl(g)": 0.02, "TiCl4(g)": 0.013}, "left_after_its_purge": {"Si*": 12, "Cl*": 3.4, "SiI*": 0.22, "I*": 0.13}, "change_in_solids": {"TiSi2(s)": -1.6}}]}, "simulated_window_up_to_400_°C": {"rev-vdW-DF2": "none", "r²SCAN+rVV10": "none", "optB88-vdW": "none", "RPBE": "none", "agreement": "No functional has one.", "rev-vdW-DF2, if every adsorbate crowds every other": "none", "rev-vdW-DF2, if a metal atom can join or leave the film with one halogen, as at a kink": "none"}}